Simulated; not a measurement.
{"formula": "RbAsO2", "space_group": "Pbcm", "property": "phonon spectrum", "method": {"name": "harmonic phonons by finite displacements in r²SCAN", "program": "The DFT code for the forces and phonopy 4.13 for the interpolation, with our own scripts for the force constants and sums", "known_error": "In our tests of r²SCAN on insulators without moments, the highest optical frequency at Γ, without any longitudinal shift, was typically 1.3% from the measured one (91 crystals) and the entropy at 298 K 1.2% (62), with nine in ten within about 6 and 4%, but one soft polar mode was 30% too low."}, "notes": ["The force constants are from frozen waves at 8 distinct wavevectors, on a superlattice that is at least 10 Å across.", "The LO–TO splitting is from Born charges and ε∞ found by perturbation theory with r²SCAN.", "The optical frequencies at Γ are without the shift of the longitudinal modes.", "The sums over the modes are given whether or not the crystal survives to each temperature, and leave out anharmonicity and thermal expansion.", "An instability between the calculated wavevectors could be missed, as could a weak one to a uniform strain.", "The Debye temperature is that of a Debye spectrum with the same mean frequency, and can lie far from the usual one, which rests on the sound waves.", "Wavevectors q are in the reciprocal axes of the conventional cell.", "The remaining notes are on the crystal's structure and ground state.", "The gap in r²SCAN is typically 20 to 30% too narrow, by our tests."], "caution": "Some of these results are doubtful; see the notes after them.", "structure": {"cell": {"a": 7.433, "b": 7.807, "c": 5.486}, "sites": [["Rb", "4d", 0.139, 0.1011, 0.25], ["As", "4d", 0.3494, 0.6357, 0.25], ["O", "4c", 0.7688, 0.25, 0], ["O", "4d", 0.2236, 0.4558, 0.25]], "relaxed_in": "r²SCAN", "starting_structure": "a measured one from the Crystallography Open Database"}, "values": {"has_imaginary_modes": null, "highest_frequency_cm-1": 856, "optical_frequencies_at_gamma_cm-1": [34, 38, 45, 66, 68, 79, 81, 82, 86, 94, 95, 98, 99, 102, 109, 117, 129, 132, 136, 145, 148, 149, 152, 257, 258, 265, 270, 280, 280, 302, 302, 328, 333, 462, 464, 488, 488, 547, 557, 639, 654, 824, 827, 835, 845], "highest_longitudinal_frequency_at_gamma_cm-1": 856, "frequencies_at_zone_boundary_cm-1": {"q = (1/2, 0, 0)": [14, 17, 31, 34, 42, 50, 67, 78, 79, 82, 86, 87, 96, 96, 97, 97, 103, 108, 117, 123, 129, 146, 148, 149, 152, 158, 258, 263, 265, 270, 277, 283, 301, 303, 327, 337, 463, 464, 488, 488, 561, 567, 642, 645, 826, 827, 840, 851], "q = (0, 1/2, 0)": [25, 25, 44, 44, 61, 61, 71, 71, 78, 78, 82, 82, 94, 94, 95, 95, 102, 102, 125, 125, 133, 133, 149, 149, 152, 152, 257, 257, 266, 266, 290, 290, 302, 302, 329, 329, 463, 463, 488, 488, 552, 552, 678, 678, 832, 832, 850, 850], "q = (0, 0, 1/2)": [39, 39, 61, 61, 71, 71, 74, 74, 87, 87, 89, 89, 106, 106, 107, 107, 113, 113, 121, 121, 140, 140, 148, 148, 195, 195, 200, 200, 265, 265, 269, 269, 337, 337, 349, 349, 512, 512, 512, 512, 592, 592, 628, 628, 827, 827, 832, 832], "q = (1/2, 1/2, 0)": [40, 40, 45, 45, 64, 64, 67, 67, 77, 77, 85, 85, 92, 92, 95, 95, 102, 102, 123, 123, 137, 137, 150, 150, 151, 151, 257, 257, 266, 266, 286, 286, 302, 302, 333, 333, 463, 463, 488, 488, 553, 553, 664, 664, 836, 836, 842, 842], "q = (0, 1/2, 1/2)": [52, 52, 52, 52, 71, 71, 71, 71, 83, 83, 83, 83, 102, 102, 102, 102, 125, 125, 125, 125, 143, 143, 143, 143, 198, 198, 198, 198, 270, 270, 270, 270, 335, 335, 335, 335, 514, 514, 514, 514, 606, 606, 606, 606, 832, 832, 832, 832], "q = (1/2, 0, 1/2)": [54, 54, 68, 68, 73, 73, 74, 74, 88, 88, 89, 89, 102, 102, 102, 102, 115, 115, 120, 120, 135, 135, 152, 152, 196, 196, 200, 200, 265, 265, 269, 269, 332, 332, 355, 355, 510, 510, 517, 517, 602, 602, 606, 606, 828, 828, 833, 833], "q = (1/2, 1/2, 1/2)": [62, 62, 62, 62, 72, 72, 72, 72, 82, 82, 82, 82, 99, 99, 99, 99, 125, 125, 125, 125, 142, 142, 142, 142, 198, 198, 198, 198, 270, 270, 270, 270, 336, 336, 336, 336, 516, 516, 516, 516, 602, 602, 602, 602, 832, 832, 832, 832]}, "dispersion_cm-1": {"(ζ, 0, 0)": {"ζ = 0": [0, 0, 0, 34, 38, 45, 66, 68, 79, 81, 82, 88, 94, 95, 98, 99, 104, 109, 117, 129, 132, 145, 148, 149, 152, 162, 257, 265, 265, 270, 280, 280, 302, 302, 328, 333, 462, 464, 488, 488, 557, 570, 639, 654, 824, 827, 835, 856], "ζ = 1/4*": [10, 11, 28, 33, 36, 47, 68, 74, 78, 82, 83, 88, 95, 96, 97, 98, 103, 109, 117, 127, 131, 146, 148, 149, 152, 160, 257, 264, 265, 270, 278, 282, 301, 302, 327, 335, 463, 464, 488, 488, 559, 569, 639, 651, 825, 827, 837, 854], "ζ = 1/2": [14, 17, 31, 34, 42, 50, 67, 78, 79, 82, 86, 87, 96, 96, 97, 97, 103, 108, 117, 123, 129, 146, 148, 149, 152, 158, 258, 263, 265, 270, 277, 283, 301, 303, 327, 337, 463, 464, 488, 488, 561, 567, 642, 645, 826, 827, 840, 851]}, "(0, ζ, 0)": {"ζ = 0": [0, 0, 0, 34, 38, 45, 66, 68, 79, 81, 82, 86, 94, 98, 99, 102, 109, 117, 117, 130, 132, 136, 145, 148, 149, 152, 257, 258, 265, 270, 280, 297, 302, 302, 330, 333, 462, 464, 488, 488, 547, 557, 654, 697, 827, 835, 845, 855], "ζ = 1/4*": [11, 26, 30, 43, 43, 49, 69, 71, 79, 80, 81, 88, 92, 94, 95, 102, 104, 113, 120, 129, 131, 135, 147, 150, 151, 151, 256, 257, 265, 268, 284, 295, 302, 302, 329, 331, 463, 464, 488, 488, 548, 556, 662, 692, 829, 835, 846, 854], "ζ = 1/2": [25, 25, 44, 44, 61, 61, 71, 71, 78, 78, 82, 82, 94, 94, 95, 95, 102, 102, 125, 125, 133, 133, 149, 149, 152, 152, 257, 257, 266, 266, 290, 290, 302, 302, 329, 329, 463, 463, 488, 488, 552, 552, 678, 678, 832, 832, 850, 850]}, "(0, 0, ζ)": {"ζ = 0": [0, 0, 0, 34, 38, 45, 66, 68, 81, 81, 82, 86, 94, 95, 98, 99, 102, 109, 117, 129, 132, 136, 148, 149, 149, 152, 257, 258, 265, 270, 280, 280, 302, 328, 333, 360, 462, 464, 488, 547, 557, 619, 639, 654, 824, 827, 835, 845], "ζ = 1/4*": [12, 39, 52, 55, 58, 61, 74, 75, 77, 77, 84, 88, 96, 98, 111, 114, 118, 118, 126, 127, 127, 127, 147, 150, 153, 154, 248, 252, 258, 261, 272, 273, 320, 334, 336, 359, 480, 481, 526, 538, 543, 623, 635, 637, 824, 828, 832, 840], "ζ = 1/2": [39, 39, 61, 61, 71, 71, 74, 74, 87, 87, 89, 89, 106, 106, 107, 107, 113, 113, 121, 121, 140, 140, 148, 148, 195, 195, 200, 200, 265, 265, 269, 269, 337, 337, 349, 349, 512, 512, 512, 512, 592, 592, 628, 628, 827, 827, 832, 832]}}, "density_of_states": {"bin_width_cm-1": 50, "percent_of_modes": [5, 24, 20, 5, 2, 11, 8, 0, 0, 4, 5, 3, 3, 1, 0, 0, 8, 0]}, "mean_frequency_cm-1": 275, "mean_frequency_by_element_cm-1": {"Rb": 87, "As": 221, "O": 395}, "debye_temperature_of_the_mean_frequency_K": 527, "widest_gap_cm-1": 127, "branch_groups": [{"branches": 36, "range_cm-1": [0, 360], "kinetic_energy_percent": {"O": 39, "Rb": 33, "As": 28}}, {"branches": 8, "range_cm-1": [462, 697], "kinetic_energy_percent": {"O": 82, "As": 18}}, {"branches": 4, "range_cm-1": [824, 856], "kinetic_energy_percent": {"O": 85, "As": 15}}], "zero_point_energy_meV_per_atom": 51.1, "vibrational_free_energy_meV_per_atom": {"50 K": 50, "100 K": 46, "200 K": 28, "298 K": 1, "600 K": -120, "1000 K": -338}, "vibrational_entropy_J_per_K_mol_atoms": {"50 K": 4.6, "100 K": 11.7, "200 K": 22.5, "298 K": 30.2, "600 K": 45.8, "1000 K": 58.1}, "isochoric_heat_capacity_J_per_K_mol_atoms": {"50 K": 7.5, "100 K": 12.9, "200 K": 18.1, "298 K": 20.7, "600 K": 23.5, "1000 K": 24.4}, "isochoric_specific_heat_at_298_K_J_per_g_K": 0.429, "mean_on_site_force_constant_N_per_m": {"Rb": 44, "As": 404, "O": 204}, "rms_displacement_along_one_axis_at_298_K_Å": null, "rms_displacement_along_one_axis_at_0_K_Å": null, "rms_displacement_by_axis_at_298_K_Å": null}, "ground_state": {"method": "r²SCAN", "program": "dft", "energy_above_hull_meV_per_atom": 0, "magnetic_order": "none"}, "notes_on_the_results": {"notes": ["No mode is imaginary at the wavevectors that were calculated. Between them the interpolation dips to 9i cm⁻¹ in a few modes, which is probably its own error. Calculated directly at q = (0, 0, 1/8), where it gave 9i, the lowest mode is 9 cm⁻¹.", "The zone's boundary is listed only where a wave doubles the cell. The softest mode there has 45% of its kinetic energy on Rb, 40% on As and 15% on O, and moves the atoms mostly along b.", "The displacements are unsettled and may be far off, and the sums at 50 to 200 K are less sure than the rest, since they rest on the longest waves, which the interpolation makes too soft.", "A mode at Γ or on the zone's boundary is too soft, beside the calculation's noise, to be sure of its frequency or that it's real.", "The dispersion's lines are in the reciprocal axes of the conventional cell, and run from Γ up to the wave that doubles the primitive cell. A point with * is interpolated, which is least sure for the lowest branches, and can make a real mode imaginary. At ζ = 0 the longitudinal modes have their shift for that direction. Here the interpolation may well make the lowest modes too soft."]}, "run_times": {"this_property": ["r²SCAN single point, 2 runs (16 atoms): 17 s (72 k-points) and 20 s (64 k-points) on 4 vCPUs (AMD EPYC).", "r²SCAN single point, 70 runs: from 10 s (16 atoms, 64 k-points) to 1.8 min (128 atoms, 9 k-points) on 16 vCPUs (AMD EPYC), summing to 31 min.", "r²SCAN DFPT permittivity and Born charges with their ground state (16 atoms, 45 k-points, further k-points of its own for the field's response): 17 s on 16 vCPUs (AMD EPYC).", "phonopy, phonon spectrum and thermal properties from given force constants (16 atoms): 3 s on 4 vCPUs (AMD EPYC).", "phonopy, phonon density of states from given force constants (16 atoms): 2 s on 4 vCPUs (AMD EPYC).", "phonopy, phonon dispersion from given force constants (16 atoms): 1 s on 4 vCPUs (AMD EPYC).", "Together these used 8.3 vCPU-hours."]}}